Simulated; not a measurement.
{"formula": "Sc4HfAg3", "space_group": "P4/mmm", "property": "optical response and colour of a metal", "method": {"name": "r²SCAN", "program": "dft", "known_error": "In our tests on 21 metals, its reflectance near 633 nm missed the measured one by 4 percentage points in the median, but by 19 to 28 in copper, TiN and AuAl₂, and in an earlier test by 38 in VN."}, "notes": ["The spectrum is that of independent particles, without local fields or spin–orbit coupling. The free electrons' damping isn't calculated, but taken as 0.1 eV. The transitions between bands are smeared by 0.1 eV, and their lifetimes, which would smooth peaks and dips, are left out.", "A reflectance is a flat surface's at normal incidence, and the colour is that of its mirror reflection in daylight. They and ε are means over polarisations. The film is free-standing and has that mean ε, and the sunlight is AM1.5G. The sphere is far smaller than the wavelength, and a value for a range is a mean over photon energy. The dip is the lowest clear local minimum from 390 to 750 nm, and its place is only rough.", "r²SCAN puts the filled d bands of Ag too high, so any transitions from them begin too low, in a true metal by some tenths of an eV.", "The lowest plasmon is taken as the first energy at which ε₁ rises through zero with an ε₂ under 2, or under 5 if that zero is sharp. The strongest peak of energy loss can lie far higher. Over 8 eV ε₁ often grazes zero, so the plasmon can be many eV wide, and another zero could have counted. Its energy hasn't been tested against measurement."], "values": {"unscreened_plasma_energy_of_free_electrons_eV": 3.77, "least_unscreened_plasma_energy_over_polarisations_eV": 2.35, "polarisation_of_plasmon_and_onset": "across c", "lowest_plasmon_eV": 11.82, "interband_onset_eV": null, "reflectance_percent": {"450 nm": 43, "550 nm": 43, "633 nm": 53, "650 nm": 55}, "permittivity_at_633_nm": {"ε1": -4.3, "ε2": 9.6}, "dip_in_reflectance": {"wavelength_nm": 480, "reflectance_percent": 40}, "interband_ε2": {"0.5 eV": 62, "0.75 eV": 47, "1 eV": 25, "1.25 eV": 21, "1.5 eV": 13, "2 eV": 9.1, "3 eV": 9.0, "5 eV": 5.9}, "plasmonic_quality_−ε1/ε2_at_633_nm": 0.44, "colour_CIELAB": {"L*": 72, "a*": 7, "b*": 2, "C*": 8}, "sunlight_absorbed_by_an_opaque_piece_percent": 41, "daylight_through_a_10_nm_film_percent": 43, "width_of_hyperbolic_range_eV": 0.0, "absorption_of_a_small_sphere_in_water_um2_per_um3": {"400 to 700 nm": 25, "700 to 1350 nm": 7.3}, "mean_interband_ε2_from_800_to_2500_nm": 31}, "structure": {"cell": {"a": 3.295, "c": 15.287}, "sites": [["Sc", "2g", 0, 0, 0.1416], ["Sc", "2g", 0, 0, 0.3819], ["Hf", "1c", 0.5, 0.5, 0], ["Ag", "1d", 0.5, 0.5, 0.5], ["Ag", "2h", 0.5, 0.5, 0.2635]], "relaxed_in": "r²SCAN", "starting_structure": "a calculated one from the Alexandria database"}, "ground_state": {"method": "r²SCAN", "program": "dft", "energy_above_hull_meV_per_atom": 36, "magnetic_order": "none"}, "notes_on_the_results": {"notes": ["The free electrons' plasma energy is 3.77 eV (4.3 across c and 2.4 along c). The plasmon is given for light polarised across c, where the crystal conducts best. That polarisation's ε₁ first rises through zero at 2.39 eV, but with an ε₂ of 9.6 that is too damped to count as a plasmon. The lowest zero that is sharp, or has little loss, is the plasmon at 11.82 eV.", "Up to 8 eV, the mean ε₂ of the transitions between bands has a local peak of 8.0 at 6.2 eV. For light polarised across c, the ε₂ of the transitions between bands is already over 1 at 0.3 eV, the lowest energy that is looked at, so no onset is given. A clear window, in which it stays under 1 just above the plasmon, is looked for only where the plasmon lies under 5 eV.", "At 633 nm, depending on the polarisation, it reflects 51% across c and 59% along c, a contrast of 9 points by the unrounded values.", "Between 0.5 and 5 eV, a small sphere of it in water absorbs with its most prominent peak at 3.97 eV, where its cross-section for each volume is 60 μm² per μm³ and ε is −1.2 + 5.4i for the polarisation that absorbs most. The sphere's plasmon needs ε₁ near −3.5 and a small ε₂.", "From 2.73 eV to 3.56 eV, ε₁ is negative for one polarisation and positive for another, and that is the widest of several such stretches. But to count as hyperbolic it has to be larger in size than ε₂ in both, and no such range is 0.05 eV wide. Within that stretch it comes nearest at 2.83 eV, where ε is −1.7 + 12i across c and 1.2 + 8.5i along c."]}, "run_times": {"this_property": ["r²SCAN single point with independent-particle optics (8 atoms, 507 k-points, 140 bands, k·p interpolation between the k-points): 74 s on 4 vCPUs (AMD EPYC)."]}}